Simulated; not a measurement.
{"material": "amorphous SiO₂/largely crystalline HfO₂ with an oxide layer of 75% Ac and 25% Lu", "family": "dipole layers between amorphous silica and largely crystalline hafnia", "design": {"dopant": "Ac", "codopant": "Lu", "share": 25}, "added_cations_1e14_per_cm2": {"Ac": 5.44, "Lu": 1.81}, "method": "Learned potentials made this structure. NEP89 quenched the two films, and PET-MAD relaxed them, and then, with every mass set to 25 u, melted the middle of the stack at 5000 K, held it at 3200 K for 4.5 ps, cooled it to 1400 K in 9 ps and then to 100 K, and relaxed it. r²SCAN at 500 eV (PAW, Γ point, dipole correction) then relaxed it for up to 12 steps, towards 0.12 eV/Å. Atoms tagged 0 stayed where the potentials put them, and those tagged 2 moved as one body. The undoped stacks' and crystalline oxides' values were calculated beforehand in the DFT code, with the same PAW files. A threshold shift is the vacuum step of a blank, which is the same stack with a layer of HfO₂, less this stack's.", "check_against_measurements": "This method missed its check: for six elements, differences between mean shifts were 0.32 V off, where 0.25 was allowed and predicting no change gives 0.44. That supports a large change's direction, and not its size. The other quantities are unchecked. No measured shift was compared for Ac. No measured shift was compared for Lu.", "limits": "There is no silicon channel, gate metal or fixed charge, and the layer was put at the interface by hand. The potentials have no explicit long-range electrostatics. PET-MAD's energies favour large dipoles more than r²SCAN's do, so it probably exaggerates differences between layers. The slab's free faces can set its gap. The melt's height is fixed by an assumed volume for each oxide, which the added thickness mostly repeats.", "note": "This is one small glass. Its step scatters from glass to glass by 0.6 to 1.2 V, depending on the layer, so only the mean of many is a prediction. A state's shares are as the DFT code divides it among the atoms, and another division would give other shares.", "zero_of_the_shifts": "The blank only adds HfO₂ to HfO₂, which should shift nothing, yet its vacuum step lies 0.26 ± 0.05 V from that of the stack with no layer, for an unknown cause. So the zero of these shifts is unsure by about that much, and those from the blank were mostly more negative than the measured ones.", "threshold_shift_of_all_cells_V": {"mean": -0.499, "standard_error": 0.071, "cells": 128, "mean_from_the_stack_with_no_layer": -0.234}, "r2SCAN": {"vacuum_step_hafnia_less_silica_eV": -2.178, "slab_gap_eV": 3.763, "highest_filled_state_shares": {"Si": 0.04, "O": 0.94, "Hf": 0.0, "Lu": 0.01, "Ac": 0.01}, "lowest_empty_state_shares": {"Si": 0.0, "O": 0.39, "Hf": 0.61, "Lu": 0.0, "Ac": 0.0}, "threshold_shift_V": 0.782, "largest_force_left_eV_per_angstrom": 0.074, "dopants": {"Ac": {"effective_coordination_number": 5.41, "oxygen_bond_angstrom": 2.548, "share_of_its_oxygens_on_Si": 0.55, "share_of_its_oxygens_on_Hf": 0.48}, "Lu": {"effective_coordination_number": 4.36, "oxygen_bond_angstrom": 2.151, "share_of_its_oxygens_on_Si": 0.62, "share_of_its_oxygens_on_Hf": 0.12}}, "Si_O_Si_bridges": 41, "oxygens_on_one_Si": 14, "O_O_bonds": 0}, "structure_from_the_learned_potentials": {"cell_angstrom": [10.5, 10.5, 30.0], "elements": "Si O O Si O O O O O O O O O O Si O O O O Si O Si O Si O O O Si O O Si O Si Si O O O O O Si O O Si Si Si Si Si O O O O O O Si Si O O O Si Si Si Si O O O O O O Si Si O O O O Hf O O Hf Hf O O Hf O O O O O Hf Hf O O Hf Hf O O Hf O O O O O Hf O O O Hf Hf Hf O O Hf O O O Hf O O O O O O O O Hf O Hf Hf Hf Hf O O O O O O O O Hf Hf Hf Hf O O O O O O Lu O Ac O Ac Ac O O O O O Ac Ac O O Lu Ac", "tags": "10011111001101001000000010101101100110010001010000011001001111001111100122122122222111111222112121112121222112121222112211221121211122121222111111111111111111111111", "positions_angstrom": [[5.321, 4.799, 9.944], [6.033, 1.217, 6.462], [3.886, 8.082, 8.778], [5.93, 5.93, 12.478], [0.906, 7.852, 12.596], [1.36, 10.033, 11.29], [10.474, 0.687, 9.36], [6.542, 3.666, 10.221], [4.447, 2.524, 8.188], [1.002, 2.716, 5.425], [6.616, 4.239, 15.478], [7.053, 1.803, 12.242], [8.086, 0.843, 8.148], [0.43, 1.787, 11.83], [3.244, 1.565, 8.718], [6.092, 9.52, 7.994], [0.763, 4.301, 12.04], [9.304, 9.105, 8.197], [6.905, 5.936, 6.19], [1.547, 9.244, 6.029], [5.449, 5.414, 8.441], [9.769, 4.477, 8.658], [0.288, 3.91, 7.557], [2.596, 6.413, 6.152], [5.966, 9.825, 12.869], [10.462, 9.365, 5.75], [8.555, 9.815, 10.55], [6.982, 0.121, 7.164], [1.594, 1.271, 14.798], [3.981, 4.188, 10.552], [2.14, 1.703, 6.04], [8.618, 4.008, 11.956], [4.174, 6.883, 14.83], [4.805, 9.402, 8.965], [7.857, 9.764, 6.096], [9.586, 3.238, 9.738], [3.478, 8.767, 12.086], [8.753, 5.523, 7.967], [1.642, 5.239, 5.554], [5.006, 4.021, 15.628], [5.622, 3.816, 6.289], [9.032, 7.354, 6.133], [8.516, 5.862, 6.403], [7.036, 0.539, 13.343], [4.952, 2.414, 6.638], [0.976, 0.929, 10.586], [9.152, 8.893, 6.561], [4.192, 6.049, 6.132], [2.104, 0.169, 5.488], [2.278, 7.878, 5.447], [9.487, 4.816, 5.542], [2.406, 1.703, 10.132], [1.735, 7.836, 10.063], [5.515, 5.344, 6.805], [2.284, 7.912, 8.529], [5.29, 9.704, 10.459], [2.138, 6.531, 7.707], [2.01, 1.713, 7.676], [9.052, 10.404, 9.148], [1.915, 8.534, 11.546], [10.046, 4.202, 11.048], [7.113, 3.319, 11.684], [3.814, 0.082, 8.556], [1.738, 9.137, 7.632], [10.125, 5.481, 9.993], [7.258, 6.638, 12.992], [5.728, 6.104, 10.891], [3.957, 0.833, 12.413], [4.615, 9.973, 11.891], [0.465, 4.179, 5.967], [3.65, 2.209, 5.69], [2.664, 7.434, 14.798], [7.286, 10.206, 24.509], [2.038, 3.195, 24.526], [7.458, 8.558, 20.375], [2.039, 10.2, 24.514], [4.482, 6.692, 24.575], [2.244, 8.665, 20.418], [5.911, 3.195, 23.035], [9.726, 3.199, 24.572], [7.286, 3.203, 24.502], [0.666, 10.201, 23.042], [9.728, 6.702, 24.566], [5.051, 8.031, 15.522], [8.449, 2.875, 19.932], [3.38, 10.437, 20.38], [4.683, 3.309, 17.048], [7.218, 1.39, 20.501], [7.439, 4.815, 20.35], [2.038, 6.702, 24.524], [4.482, 3.19, 24.57], [0.668, 3.202, 23.051], [2.329, 4.816, 20.479], [0.511, 1.475, 19.058], [10.051, 4.95, 22.757], [4.827, 10.079, 18.987], [2.075, 8.448, 22.562], [3.046, 2.135, 18.646], [9.581, 6.383, 14.134], [3.455, 3.144, 20.842], [7.323, 8.45, 22.557], [0.103, 6.739, 18.762], [10.049, 8.451, 22.751], [9.223, 5.327, 19.532], [2.078, 4.953, 22.569], [8.581, 8.45, 24.139], [3.33, 1.443, 24.147], [10.184, 3.426, 19.115], [4.154, 10.398, 17.221], [7.324, 4.958, 22.553], [2.132, 1.548, 20.378], [4.481, 10.193, 24.573], [1.311, 6.733, 20.689], [9.728, 10.2, 24.565], [8.578, 1.45, 24.136], [7.321, 1.451, 22.551], [6.088, 10.138, 20.921], [9.119, 8.069, 19.347], [10.05, 1.454, 22.752], [4.795, 1.444, 22.751], [6.399, 8.788, 18.702], [3.85, 8.183, 19.315], [4.8, 4.946, 22.76], [3.33, 8.442, 24.148], [6.12, 3.213, 20.916], [4.723, 3.244, 19.141], [8.578, 4.95, 24.14], [10.054, 10.118, 19.007], [5.912, 10.196, 23.04], [9.016, 2.763, 14.577], [0.88, 3.288, 20.904], [0.892, 10.196, 20.905], [2.074, 1.455, 22.563], [4.798, 8.444, 22.757], [5.958, 1.438, 18.917], [7.288, 6.702, 24.518], [3.873, 5.156, 19.275], [0.669, 6.701, 23.048], [5.917, 6.696, 23.045], [3.333, 4.944, 24.153], [0.879, 6.436, 14.935], [4.111, 3.201, 14.568], [1.049, 8.642, 18.777], [6.602, 6.688, 20.698], [6.272, 4.292, 12.739], [1.503, 4.641, 14.893], [0.292, 6.666, 16.823], [8.26, 4.75, 14.114], [4.33, 5.558, 15.836], [4.091, 10.366, 14.996], [4.624, 6.28, 13.364], [1.882, 2.942, 16.473], [8.992, 8.166, 12.178], [9.902, 3.217, 17.216], [8.583, 10.402, 20.367], [9.06, 0.22, 17.474], [1.182, 4.843, 18.784], [6.41, 4.616, 18.706], [2.875, 3.2, 12.409], [7.8, 2.035, 16.604], [8.549, 10.399, 13.458], [6.426, 0.95, 14.787], [10.247, 1.33, 13.744], [5.252, 6.715, 17.998]]}, "structure_after_r2SCAN": {"cell_angstrom": [10.5, 10.5, 30.0], "elements": "Si O O Si O O O O O O O O O O Si O O O O Si O Si O Si O O O Si O O Si O Si Si O O O O O Si O O Si Si Si Si Si O O O O O O Si Si O O O Si Si Si Si O O O O O O Si Si O O O O Hf O O Hf Hf O O Hf O O O O O Hf Hf O O Hf Hf O O Hf O O O O O Hf O O O Hf Hf Hf O O Hf O O O Hf O O O O O O O O Hf O Hf Hf Hf Hf O O O O O O O O Hf Hf Hf Hf O O O O O O Lu O Ac O Ac Ac O O O O O Ac Ac O O Lu Ac", "tags": "10011111001101001000000010101101100110010001010000011001001111001111100122122122222111111222112121112121222112121222112211221121211122121222111111111111111111111111", "positions_angstrom": [[5.251, 4.87, 9.941], [6.033, 1.217, 6.462], [3.886, 8.082, 8.778], [5.964, 6.086, 12.393], [1.113, 7.888, 12.695], [1.227, 10.065, 11.383], [10.508, 0.682, 9.323], [6.455, 3.731, 10.192], [4.447, 2.524, 8.188], [1.002, 2.716, 5.425], [6.784, 4.684, 15.236], [7.07, 1.957, 12.2], [8.086, 0.843, 8.148], [0.394, 1.892, 11.746], [3.244, 1.565, 8.718], [6.092, 9.52, 7.994], [0.589, 4.362, 12.19], [9.304, 9.105, 8.197], [6.905, 5.936, 6.19], [1.547, 9.244, 6.029], [5.449, 5.414, 8.441], [9.769, 4.477, 8.658], [0.288, 3.91, 7.557], [2.596, 6.413, 6.152], [6.049, 10.01, 12.843], [10.462, 9.365, 5.75], [8.537, 9.928, 10.535], [6.982, 0.121, 7.164], [1.759, 1.734, 14.619], [3.878, 4.297, 10.494], [2.14, 1.703, 6.04], [8.534, 4.191, 11.868], [4.374, 7.31, 14.76], [4.805, 9.402, 8.965], [7.857, 9.764, 6.096], [9.502, 3.253, 9.735], [3.528, 8.967, 12.028], [8.753, 5.523, 7.967], [1.642, 5.239, 5.554], [5.19, 4.515, 15.548], [5.622, 3.816, 6.289], [9.032, 7.354, 6.133], [8.516, 5.862, 6.403], [7.079, 0.751, 13.336], [4.952, 2.414, 6.638], [0.964, 0.959, 10.577], [9.152, 8.893, 6.561], [4.192, 6.049, 6.132], [2.104, 0.169, 5.488], [2.278, 7.878, 5.447], [9.487, 4.816, 5.542], [2.416, 1.677, 10.138], [1.758, 7.921, 10.083], [5.515, 5.344, 6.805], [2.284, 7.912, 8.529], [5.346, 9.775, 10.429], [2.138, 6.531, 7.707], [2.01, 1.713, 7.676], [9.065, 10.432, 9.125], [1.983, 8.63, 11.555], [10.007, 4.218, 11.04], [7.046, 3.47, 11.659], [3.814, 0.082, 8.556], [1.738, 9.137, 7.632], [10.274, 5.437, 9.943], [7.371, 6.723, 12.798], [5.647, 6.217, 10.826], [4.054, 1.012, 12.355], [4.703, 10.135, 11.85], [0.465, 4.179, 5.967], [3.65, 2.209, 5.69], [2.904, 7.971, 14.794], [7.606, 11.105, 24.37], [2.358, 4.094, 24.387], [7.764, 9.464, 20.194], [2.359, 11.098, 24.375], [4.802, 7.591, 24.436], [2.523, 9.527, 20.28], [6.231, 4.094, 22.895], [10.046, 4.098, 24.433], [7.606, 4.101, 24.363], [0.986, 11.099, 22.903], [10.048, 7.601, 24.427], [5.323, 8.449, 15.399], [8.774, 3.816, 19.992], [3.644, 11.302, 20.295], [5.133, 3.858, 17.012], [7.52, 2.296, 20.373], [7.723, 5.716, 20.202], [2.358, 7.601, 24.385], [4.802, 4.089, 24.431], [0.988, 4.1, 22.912], [2.564, 5.684, 20.307], [0.806, 2.364, 18.848], [10.371, 5.849, 22.618], [5.073, 10.944, 18.896], [2.394, 9.346, 22.423], [3.369, 2.9, 18.551], [9.652, 6.802, 14.171], [3.699, 4.023, 20.706], [7.643, 9.348, 22.418], [0.374, 7.604, 18.556], [10.369, 9.35, 22.612], [9.454, 6.238, 19.311], [2.398, 5.851, 22.43], [8.901, 9.349, 24.0], [3.65, 2.341, 24.008], [10.385, 4.313, 18.922], [4.325, 11.016, 17.145], [7.644, 5.856, 22.414], [2.383, 2.418, 20.235], [4.801, 11.091, 24.434], [1.585, 7.6, 20.571], [10.047, 11.099, 24.426], [8.897, 2.349, 23.997], [7.641, 2.35, 22.412], [6.417, 11.026, 20.819], [9.439, 8.977, 19.192], [10.37, 2.352, 22.613], [5.115, 2.342, 22.612], [6.682, 9.684, 18.563], [4.176, 9.024, 19.311], [5.12, 5.845, 22.62], [3.65, 9.341, 24.009], [6.378, 4.102, 20.784], [5.007, 4.106, 19.034], [8.898, 5.849, 24.0], [10.394, 10.961, 18.747], [6.232, 11.095, 22.901], [9.114, 3.076, 14.484], [1.137, 4.165, 20.764], [1.16, 11.08, 20.762], [2.394, 2.354, 22.424], [5.118, 9.343, 22.618], [6.259, 2.254, 18.818], [7.608, 7.6, 24.379], [4.096, 5.972, 19.072], [0.989, 7.6, 22.908], [6.237, 7.595, 22.906], [3.653, 5.842, 24.014], [1.047, 6.981, 14.754], [4.162, 3.655, 14.639], [1.393, 9.488, 18.598], [6.926, 7.601, 20.577], [6.154, 4.44, 12.655], [1.654, 5.194, 14.868], [0.504, 7.526, 16.642], [8.488, 5.084, 13.969], [4.537, 6.042, 15.814], [4.092, 10.684, 14.9], [4.752, 6.64, 13.315], [2.057, 3.399, 16.355], [9.036, 8.438, 12.267], [9.9, 3.974, 17.116], [8.85, 11.352, 20.005], [9.577, 0.909, 17.094], [1.409, 5.694, 18.618], [6.666, 5.5, 18.596], [2.853, 3.373, 12.431], [7.849, 2.559, 16.475], [8.604, 10.658, 13.472], [6.472, 1.236, 14.747], [10.305, 1.602, 13.738], [5.514, 7.572, 17.834]]}, "run_times": ["melt and quench of 2 cells with the learned potential PET-MAD, 64 runs (164 atoms): 3,224 to 7,169 s each on 4 vCPUs (AMD EPYC, Intel Xeon).", "r²SCAN relaxation, 128 runs (164 atoms): 343 to 2,541 s each on 16 vCPUs (AMD EPYC, Intel Xeon).", "HSE06 single point, 4 runs (164 atoms): 760 to 2,092 s each on 16 vCPUs (AMD EPYC, Intel Xeon)."]}